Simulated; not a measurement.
{"formula": "Ti2RhIr", "space_group": "Cmmm", "property": "plasma frequency and Fermi velocity", "method": {"name": "r²SCAN", "program": "The DFT code and BoltzTraP2 26.3.1", "known_error": "In our tests on 28 metals, its plasma frequencies missed the measured ones by 13% in the median and were mostly too high, most of all in the magnets Fe and FeSn, at 1.7 and 2.6 times the measured."}, "notes": ["BoltzTraP2 interpolated the bands from 540 irreducible k-points. The sums over the Fermi surface are at 300 K, without spin–orbit coupling. The plasma frequency is Drude's, unscreened. All electrons are taken to have one mean free path λ, which isn't calculated. Correlations that make electrons heavier are left out."], "values": {"plasma_frequency_eV": 5.52, "rms_fermi_velocity_1e5_m_per_s": 3.96, "resistivity_times_mean_free_path_1e-16_ohm_m2": 7.08, "lowest_plasma_frequency_eV": 5.12, "highest_plasma_frequency_eV": 6.23, "resistivity_times_mean_free_path_along_best_axis_1e-16_ohm_m2": 5.4, "resistivity_times_mean_free_path_along_worst_axis_1e-16_ohm_m2": 8.42}, "structure": {"cell": {"a": 5.875, "b": 6.861, "c": 2.936}, "sites": [["Ti", "4e", 0.25, 0.25, 0], ["Rh", "2c", 0.5, 0, 0.5], ["Ir", "2d", 0, 0, 0.5]], "relaxed_in": "r²SCAN", "starting_structure": "a calculated one from the Alexandria database"}, "ground_state": {"method": "r²SCAN", "program": "dft", "energy_above_hull_meV_per_atom": 25, "magnetic_order": "none"}, "notes_on_the_results": {"notes": ["The plasma frequency is 6.23 eV along b, 5.14 along c and 5.12 along a, with a root mean square of 5.52. On their own k-mesh, these sums have 1.10 states per eV and atom at the Fermi level.", "The resistivity times λ is 5.40 × 10⁻¹⁶ Ω m² along b, 8.35 along c and 8.42 along a, with a harmonic mean of 7.08.", "The remaining notes are on the crystal's structure and ground state.", "The crystal lies 25 meV per atom above another structure of this formula, one built by analogy with a form of Hf₂RhIr, in space group Cmcm."]}, "run_times": {"this_property": ["r²SCAN single point with band energies, 3 runs (4 atoms, 792 k-points): from 6 s (bands at 204 k-points) to 14 s (bands at 320 k-points) on 4 vCPUs, summing to 27 s.", "BoltzTraP2, band interpolation and Boltzmann transport, 2 runs (4 atoms, 7 bands): 9 s (204 irreducible k-points) and 10 s (540 irreducible k-points) on 4 vCPUs (Intel Xeon).", "Together these used 3.1 vCPU-minutes."]}}